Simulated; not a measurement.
{"formula": "CaCl2·4H2O", "space_group": "P-1", "property": "effective masses", "method": {"name": "r²SCAN+rVV10 without spin–orbit coupling or phonons, as the bare bands' conductivity masses, averaged over each edge's carriers at 300 K", "program": "The DFT code and BoltzTraP2 26.3.1", "known_error": "We have no test on bands as narrow as its holes', whose masses depend strongly on the functional, and whose real carriers often hop as small polarons, while in our tests the electrons' masses of 12 semiconductors were 8% off HSE06's."}, "notes": ["A carrier's mass is the harmonic mean over directions.", "The distance to the next band is the least at one k-point, among the states within 0.1 eV of the edge.", "The remaining notes are on the crystal's structure and ground state.", "The gap in r²SCAN+rVV10 is typically 20 to 30% too narrow, by our tests."], "values": {"electron_mass_mₑ": 0.45, "electron_masses_by_direction_mₑ": {"at 5° from the normal to the ac plane": 0.42, "at 3° from a": 0.45, "at 6° from c": 0.47}, "electron_density_of_states_mass_mₑ": 0.44, "effective_density_of_conduction_states_at_300_K_per_cm3": 7.4e+18, "conduction_bottom_at": "Γ", "distance_to_the_next_conduction_band_eV": 1.35, "hole_mass_mₑ": 4.0, "hole_masses_by_direction_mₑ": {"at 14° from [011]": 1.7, "at 5° from [01−1]": 8.5, "at 5° from the normal to the bc plane": 36}, "hole_density_of_states_mass_mₑ": 6.3, "effective_density_of_valence_states_at_300_K_per_cm3": 4e+20, "valence_top_at": "Γ", "distance_to_the_next_valence_band_eV": 0.01}, "structure": {"cell": {"a": 6.229, "b": 6.529, "c": 8.24, "alpha": 93.65, "beta": 96.1, "gamma": 110.53}, "sites": [["Ca", "2i", 0.0049, 0.3813, 0.2453], ["O", "2i", 0.1824, 0.6858, 0.4724], ["O", "2i", 0.2576, 0.2626, 0.0821], ["O", "2i", 0.239, 0.9876, 0.7739], ["O", "2i", 0.3013, 0.482, 0.7811], ["H", "2i", 0.185, 0.8251, 0.4346], ["H", "2i", 0.241, 0.2876, 0.9667], ["H", "2i", 0.2373, 0.1073, 0.083], ["H", "2i", 0.2374, 0.0558, 0.672], ["H", "2i", 0.3219, 0.4093, 0.6797], ["H", "2i", 0.3472, 0.7116, 0.5028], ["H", "2i", 0.4007, 0.0498, 0.8247], ["H", "2i", 0.4574, 0.5807, 0.8312], ["Cl", "2i", 0.2382, 0.7572, 0.093], ["Cl", "2i", 0.284, 0.2084, 0.4502]], "relaxed_in": "r²SCAN+rVV10", "starting_structure": "a calculated one from the Materials Project"}, "ground_state": {"method": "r²SCAN+rVV10", "program": "dft", "energy_above_hull_meV_per_atom": 0, "magnetic_order": "none"}, "run_times": {"this_property": ["r²SCAN+rVV10 single point with band energies, 5 runs (30 atoms, 40 k-points): from 18 s (bands at 320 k-points) to 29 s (bands at 296 k-points) on 16 vCPUs (Intel Xeon), summing to 1.9 min.", "BoltzTraP2, band interpolation and Boltzmann transport (30 atoms, 7 bands, 625 irreducible k-points): 8 s on 4 vCPUs (Intel Xeon).", "Together these used 32 vCPU-minutes."]}}